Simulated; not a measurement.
{"formula": "YFeAl4", "space_group": "Pmma", "property": "Bader charges", "method": {"name": "r²SCAN, with Bader's analysis of the density", "program": "our DFT code", "known_error": "In our tests on over 100 crystals, our DFT code's and VASP's mean charges of an element differed by 0.01 e in the median, and by about 0.3 e at most, in perchlorates, where our DFT code's match a calculation with all the electrons."}, "notes": ["Sites are numbered by element in the order of the structure's list, and are given only where an element's atoms differ by 0.05 e or more.", "A Bader charge is not an oxidation state: in a salt it's usually smaller, and in an alloy it also counts how the atoms share the space.", "Our own script averages the atoms' charges, and gives any maximum of the density on a bond between two like atoms of a non-metal or metalloid to those atoms.", "Electrons between the atoms, as in an electride, count as an atom's unless the density has a maximum there.", "The remaining notes are on the crystal's structure and ground state.", "r²SCAN puts the magnetic metals Cr, Fe and Co too low in energy beside many of their compounds, so one that has been made can seem unstable, most of all where that element is among its competing phases.", "r²SCAN can give a metal moments that are too large, or that the real one lacks, and can choose the wrong order."], "values": {"mean_charges_e": {"Y": 1.52, "Fe": -4.19, "Al": 0.67}, "charges_of_unlike_sites_e": {"Al1": 1.29, "Al2": 0.53, "Al3": 0.43}, "mean_basin_volumes_Å3": {"Y": 16.4, "Fe": 30.8, "Al": 13.9}}, "structure": {"cell": {"a": 7.636, "b": 4.003, "c": 6.734}, "sites": [["Y", "2e", 0.25, 0, 0.3786], ["Fe", "2e", 0.25, 0, 0.8085], ["Al", "2a", 0, 0, 0], ["Al", "2f", 0.25, 0.5, 0.0404], ["Al", "4j", 0.0694, 0.5, 0.6943]], "relaxed_in": "r²SCAN", "starting_structure": "a calculated one from the Alexandria database"}, "ground_state": {"method": "r²SCAN", "program": "our DFT code", "energy_above_hull_meV_per_atom": 42, "magnetic_order": "antiferromagnetic"}, "run_times": {"this_property": ["Our DFT code, r²SCAN single point with Bader charges (24 atoms, 240 k-points, spin-polarised): 68 s on 16 vCPUs (AMD EPYC)."]}}